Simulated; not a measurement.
{"material": "amorphous Nb₆₆Ta₁₃Zn₈Te₁₃ oxide", "family": "optical oxide films and glasses", "design": {"base": "Nb", "second": "Te", "second_percent": 13, "third": "Zn", "third_percent": 8, "fourth": "Ta", "fourth_percent": 13}, "nominal_atomic_percent": {"Nb": 19.91, "O": 69.83, "Ta": 3.92, "Te": 3.92, "Zn": 2.41}, "method": "One cell of this glass, which learned potentials quenched from the melt and DFT then relaxed. One cell's values scatter about the glass's. Springs kept the hot anions from pairing. So fast a quench leaves more disorder than a real glass has, and the composition may really crystallise or unmix. VASP then calculated the cells in r²SCAN+rVV10 at one k-point, without spin. A cell counts as relaxed if no force is over 0.15 eV/Å. A learned potential proposes how the ions follow a strain or a field, and directions in which it slides are pinned. That can leave one cell's modulus a fifth too high. The moduli are Voigt's averages, an upper bound. Neighbours are counted within 1.32 times the cation's usual distance to its three nearest anions, and their means are over the cations. The mean bond length averages each kind of bond's median. The formation energy is from the elements' crystals and molecules, whose runs had their own cutoff and k-meshes, with no correction. The electrons' responses are plain r²SCAN's. The spectrum is of independent electrons on a finer mesh, with the empty bands raised by HSE06's shift. Tauc's line is fitted where α is 30,000 to 200,000 per cm, and no gap is given where it ends well below the cells' lowest transitions. The index is at 633 nm, from ε∞ in a finite field, with that spectrum's dispersion.", "check_against_measurements": {"summary": "Against measurements on dense films and bulk glasses of oxides and oxynitrides, this method's mean error, and its root-mean-square error in a change, were: density 1% low and 5% (45 cases); Young's modulus 18% low and 21% (29 cases); index 1% high and 3% (34 cases); dielectric constant κ 3% low and 37% (76 cases); Tauc gap 13% low and 23% (31 cases, and 1 with no value). Over amorphous materials of all sorts, they were 1% high and 2% for 50 bond lengths, and 1% high and 13% for 53 coordination numbers. No formation energy or thermal conductivity was compared.", "properties": {"density": {"bar": "met", "least_change_taken_as_resolved": "12%"}, "Young's modulus": {"bar": "missed, with an error in a change of 21% (23% among films), against a bar of 11% and 64% for predicting no change", "least_change_taken_as_resolved": "26%"}, "refractive index": {"bar": "missed, with an error in a change of 4.1% among films, against a bar of 3.5% and 19% for predicting no change", "least_change_taken_as_resolved": "7%"}, "dielectric constant κ": {"bar": "missed, with an error in a change of 37% (45% among films), against a bar of 15% and 90% for predicting no change", "least_change_taken_as_resolved": "57%"}, "Tauc gap": {"bar": "missed, with an error in a change of 23%, against a bar of 9% and 39% for predicting no change", "least_change_taken_as_resolved": "26%"}, "mean bond length": {"bar": "missed, with an error in a change of 2.7% among films, against a bar of 2% and 22% for predicting no change", "least_change_taken_as_resolved": "4%"}, "mean coordination number": {"bar": "missed, with an error in a change of 13% (15% among films), against a bar of 10% and 69% for predicting no change", "least_change_taken_as_resolved": "17%"}}}, "atoms_in_the_cell": {"Nb": 20, "O": 70, "Ta": 4, "Te": 4, "Zn": 2}, "density_g_per_cm3": 4.788, "youngs_modulus_gpa": 72.759, "mean_coordination": 5.2, "mean_bond_length_angstrom": 1.961, "formation_energy_ev_per_atom": -2.606, "static_dielectric_constant": 19.905, "refractive_index": 2.115, "tauc_gap_ev": 4.278, "bulk_modulus_gpa": 55.873, "shear_modulus_gpa": 28.356, "electronic_dielectric_constant": 4.25, "hse06_gap_between_levels_at_gamma_ev": 4.031, "failures": [], "structure_from_the_learned_potential": {"cubic_cell_side_angstrom": 11.588, "positions_angstrom": {"Nb": [[1.215, 6.107, 4.734], [11.219, 10.131, 1.057], [6.212, 3.416, 8.084], [7.22, 2.31, 2.575], [3.792, 2.689, 1.794], [5.401, 11.165, 1.976], [3.834, 5.591, 6.615], [4.446, 6.854, 1.47], [9.506, 2.873, 8.735], [9.807, 1.538, 5.202], [1.327, 7.521, 1.387], [6.411, 5.621, 3.867], [7.766, 6.361, 8.071], [9.978, 7.618, 10.634], [7.653, 0.061, 7.759], [9.192, 5.024, 1.773], [10.871, 9.975, 8.724], [3.156, 9.403, 10.85], [5.069, 8.976, 7.543], [8.452, 0.557, 11.363]], "O": [[8.35, 6.668, 9.767], [9.53, 11.158, 0.899], [1.243, 5.811, 0.696], [2.025, 4.778, 9.661], [7.042, 1.043, 0.85], [9.272, 3.709, 5.47], [2.98, 7.079, 5.096], [6.183, 5.321, 7.611], [8.454, 3.259, 1.466], [8.108, 4.181, 8.496], [1.5, 8.934, 9.412], [9.473, 1.878, 10.394], [3.227, 3.051, 11.419], [5.635, 2.996, 1.64], [0.506, 0.135, 0.578], [2.128, 9.69, 4.635], [4.059, 4.128, 7.847], [8.698, 1.62, 3.679], [4.598, 10.08, 3.206], [1.918, 4.771, 3.51], [3.157, 9.663, 7.289], [6.205, 0.724, 3.212], [9.651, 5.863, 0.237], [6.701, 3.6, 3.913], [5.3, 7.108, 3.281], [2.652, 11.247, 10.517], [1.551, 9.364, 0.632], [11.486, 4.593, 4.748], [10.926, 3.951, 9.094], [6.712, 7.949, 7.806], [4.381, 9.01, 9.466], [0.164, 0.051, 9.306], [7.697, 6.15, 4.984], [4.03, 7.146, 7.618], [4.533, 9.915, 0.393], [11.36, 10.049, 2.834], [11.41, 2.092, 4.27], [11.084, 8.019, 0.862], [7.493, 1.787, 8.528], [10.132, 8.21, 8.782], [0.818, 7.212, 3.168], [8.016, 0.567, 6.099], [4.884, 5.034, 5.131], [2.054, 5.229, 6.398], [8.518, 8.414, 0.065], [10.892, 4.018, 2.004], [10.658, 9.594, 10.637], [9.664, 5.928, 3.362], [2.483, 1.891, 8.968], [1.751, 2.521, 1.98], [5.991, 7.323, 0.443], [9.231, 6.192, 7.004], [4.124, 5.128, 1.565], [5.773, 2.484, 6.603], [11.474, 6.444, 10.058], [4.967, 8.849, 5.649], [3.148, 7.511, 0.088], [9.331, 10.732, 8.031], [7.337, 5.566, 2.237], [10.563, 11.479, 5.313], [0.356, 9.647, 7.117], [6.865, 9.987, 1.326], [6.054, 10.634, 7.68], [4.081, 0.823, 1.421], [3.087, 7.923, 2.491], [3.82, 2.636, 3.632], [10.013, 1.915, 7.269], [11.283, 6.822, 5.581], [7.73, 11.079, 10.094], [5.314, 2.99, 9.663]], "Ta": [[3.364, 3.336, 9.596], [0.619, 3.407, 3.149], [9.774, 5.467, 5.235], [3.613, 8.732, 4.246]], "Te": [[0.442, 4.783, 10.73], [6.735, 8.953, 11.326], [1.797, 8.43, 7.615], [1.273, 0.944, 10.567]], "Zn": [[0.329, 10.34, 4.685], [5.068, 2.911, 4.943]]}}, "structure_relaxed_by_dft": {"cubic_cell_side_angstrom": 11.463, "positions_angstrom": {"Nb": [[1.209, 5.865, 4.72], [11.065, 10.044, 0.961], [6.139, 3.531, 7.94], [7.159, 2.078, 2.677], [3.808, 2.739, 1.742], [5.356, 11.047, 1.936], [3.856, 5.633, 6.506], [4.436, 6.756, 1.357], [9.466, 3.146, 8.242], [9.817, 1.193, 5.259], [1.307, 7.327, 1.376], [6.356, 5.494, 3.716], [7.611, 6.446, 8.016], [9.91, 7.47, 10.545], [7.517, 0.21, 7.757], [9.063, 4.687, 1.628], [10.671, 9.898, 8.626], [3.109, 9.319, 10.776], [4.958, 9.052, 7.496], [8.417, 1.127, 11.264]], "O": [[8.182, 6.923, 9.753], [9.543, 11.403, 0.601], [1.218, 5.584, 0.71], [2.075, 4.79, 9.547], [6.906, 0.794, 1.044], [9.163, 3.953, 6.231], [2.987, 6.9, 4.996], [6.025, 5.442, 7.376], [8.331, 2.868, 1.177], [7.936, 4.461, 8.532], [1.523, 8.825, 9.358], [9.389, 2.305, 10.041], [3.172, 3.015, 11.273], [5.636, 2.944, 1.665], [0.647, 0.099, 0.696], [2.052, 9.444, 4.588], [4.013, 4.114, 7.734], [8.728, 1.714, 3.725], [4.48, 10.038, 3.229], [1.864, 4.583, 3.484], [3.055, 9.657, 7.234], [6.086, 0.701, 3.394], [9.588, 5.603, 0.147], [6.678, 3.512, 3.912], [5.313, 7.04, 3.138], [2.642, 11.163, 10.421], [1.503, 9.215, 0.647], [11.244, 4.418, 4.684], [10.917, 4.128, 8.72], [6.547, 8.021, 7.793], [4.361, 8.99, 9.398], [0.091, 0.023, 9.357], [7.655, 6.081, 4.801], [3.903, 7.164, 7.556], [4.447, 9.803, 0.498], [10.995, 9.842, 2.731], [11.418, 1.806, 4.342], [10.993, 7.825, 0.84], [7.564, 2.083, 8.172], [10.201, 8.074, 8.677], [0.846, 7.052, 3.168], [7.982, 0.535, 6.041], [4.861, 5.006, 5.0], [2.043, 5.132, 6.364], [8.579, 8.192, 0.465], [10.714, 3.633, 1.942], [10.383, 9.448, 10.567], [9.499, 5.51, 3.259], [2.366, 1.872, 8.866], [1.736, 2.381, 1.941], [5.958, 7.194, 0.274], [8.975, 6.533, 6.862], [4.081, 5.022, 1.551], [5.703, 2.491, 6.523], [11.433, 6.387, 9.99], [4.903, 8.75, 5.604], [3.088, 7.359, 0.035], [9.05, 10.514, 7.995], [7.232, 5.292, 2.041], [10.317, 10.952, 5.217], [0.348, 9.634, 7.079], [6.738, 9.648, 1.559], [5.883, 10.747, 7.628], [4.084, 0.832, 1.368], [3.089, 7.797, 2.409], [3.715, 2.628, 3.579], [10.125, 1.735, 7.13], [11.106, 6.706, 5.503], [7.644, 0.155, 9.912], [5.303, 2.991, 9.534]], "Ta": [[3.342, 3.294, 9.44], [0.586, 3.158, 3.141], [9.62, 5.467, 5.231], [3.607, 8.603, 4.163]], "Te": [[0.464, 4.672, 10.545], [6.915, 8.805, 11.363], [1.745, 8.369, 7.55], [1.263, 0.968, 10.516]], "Zn": [[0.255, 9.921, 4.517], [4.982, 2.838, 4.871]]}}, "run_times": ["melt and quench on the learned potential PET-MAD-S 1.6 (with VASP's single points, to correct its pressure), 6 runs (100 to 102 atoms): 6,526 to 7,061 s each on 4 vCPUs (AMD EPYC).", "r²SCAN+rVV10 relaxation in VASP, 6 runs (100 to 102 atoms): 857 to 3,128 s each on 16 vCPUs (AMD EPYC, Intel Xeon).", "r²SCAN response to a field in VASP, 4 runs (100 to 102 atoms): 2,947 to 4,434 s each on 16 vCPUs (AMD EPYC, Intel Xeon).", "r²SCAN response to a field in VASP (again, by damped steps, as the Born charges had missed their sum rule) (100 atoms): 4,936 s on 16 vCPUs (AMD EPYC).", "r²SCAN+rVV10 force constants in VASP, 4 runs (100 to 102 atoms): 1,043 to 2,090 s each on 16 vCPUs (AMD EPYC).", "r²SCAN+rVV10 elastic constants in VASP, 6 runs (100 to 102 atoms): 1,765 to 3,091 s each on 16 vCPUs (AMD EPYC).", "HSE06 levels in VASP, 4 runs (100 to 102 atoms): 281 to 408 s each on 16 vCPUs (AMD EPYC).", "r²SCAN optical spectrum in VASP, 4 runs (100 to 102 atoms): 647 to 1,638 s each on 16 vCPUs (AMD EPYC, Intel Xeon)."]}